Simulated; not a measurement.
{"case": "Ga in place of Si at the interface of SiO₂ on Si(001), graded model", "method": "The results below are calculated by density functional theory, and not measured. Each follows the name of its functional. The learned potential PET-MAD relaxed 281 starting structures. From its lowest and displacements of the best, r²SCAN in our DFT code (PAW, 500 eV, Gaussian smearing of 0.1 eV) relaxed 33 to 0.02 eV/Å on a shifted 3×3 k-mesh, and gave the listed sites' values on 6×6. The slab has a dipole correction. Its two ends are held, at the distance that PET-MAD's relaxation or else the clean cell gave, unless r²SCAN's stress across it was over 0.3 GPa and so reset that. HSE06, also in our DFT code, ran on the whole cell at r²SCAN's structures. Its value is its difference from r²SCAN on 3×3, added to r²SCAN's. Taking that on 2×2 instead moves the energies and shifts that are given by up to 0.04 eV. For the lower density, only each region's lowest site, and any undistorted rival of a distorted one, were relaxed again by r²SCAN in a wider cell, with spin where they had it and values on 2×2. The meshes leave a change of under about 0.03 eV between the densities unresolved. A site has spin only where a moment is given. Nothing has spin–orbit coupling.", "check_against_measurements": "This method failed its check against measurements: at Si/SiO₂, r²SCAN missed six segregation energies from silicon's interior by 0.46 eV (root mean square), binding all five donors and acceptors 0.4 to 0.5 eV too weakly, and HSE06 did no better. Four energies that involve the oxide's interior put the dopant 2.5 to 4.6 eV too high there, and five potential steps missed measured changes in the band offset, mostly at unknown densities of dopant, by 1.06 eV, against 0.64 eV for guessing no change. No measurement tested the offsets themselves, which site is lowest, or any interface but SiO₂ on Si and on SiC.", "numerical_checks": "In 13 cases at insulators, r²SCAN single points in VASP came within 0.06 eV of our DFT code's for one segregation energy each and any shift, and a finer k-mesh moved those by up to 0.03 eV. A longer search found one lower site for that energy, of N by 0.18 eV, and a form of Se in Si that only a dense sheet can take.", "limits": "This is one ordered interface at 0 K, with one dopant atom in each cell. It has no steps, dislocations, vacancies, clusters or second phases, which can dominate a real sample, and nothing tests whether so much of the dopant would dissolve.", "interface": "Calculated figures here are r²SCAN's, unless another method is named. The slab has 30 Å of Si(001), at r²SCAN's lattice constant (a = 5.444 Å), under 15 Å of SiO₂. The oxide is one small network of SiO₄ tetrahedra, of about 2.1 g/cm³ on average, which stands in for the glass but repeats with the cell. The middle of its widest cage is about 3.1 Å from the nearest atom. No bond dangles, and hydrogen closes both outer faces. The cell has four Si atoms that bond both to O and to the semiconductor, with which they are counted. They lie over 2.4 Å of height, and of them one has one O neighbour, two have two O neighbours and one has three O neighbours. One O atom bridges two of them. It is from 256 networks that were annealed by switching bonds under a model of springs. Of the denser ones with this bonding, the learned potential PET-MAD picked and annealed four of low energy, and r²SCAN's energies chose among those. A real interface has many local structures, and this is only one. It was relaxed in r²SCAN with its top free, and its outer atoms at both ends are held from then on. Two dozen coolings of 3 ps with PET-MAD, which began at 700 to 1900 K, all returned to it.", "definitions": "The segregation energy is that of the cell with Ga on the lowest site found at the interface, less that with it on the lowest found in one side's interior, both in place of Si. It is negative where the dopant prefers the interface, which reaches from about 4.2 Å under the boundary to 3.5 Å over it. The boundary is the height at which Si, below, meets SiO₂. The energies in sites count from that lowest site at the interface. Every cell is neutral and has one dopant, so in an interior too the dopants form a sheet. Its carriers can pass to the other side, 1 to 2 nm away, so that reference isn't a bulk crystal's at a set Fermi level. The shift, or potential step, is the rise that the dopant gives to the bands of SiO₂ against those of Si, from the electrostatic potential at each side's deep atoms. Ga was also tried in place of O or as an interstitial, with DFT only where the potential put that near the lowest. Sites that replace different atoms are compared at the chemical potentials that the crystals Si and SiO₂ set, which is the oxygen-poor limit, with silica or germania in the quartz form.", "warnings": ["Some of these results are doubtful; see the notes after them."], "dopant_density_in_1e14_per_cm2": 1.69, "segregation_energy_eV": {"from the interior of Si": {"r2SCAN": -0.09, "HSE06": -0.13}, "from the interior of SiO₂": {"r2SCAN": null, "HSE06": null}}, "potential_step_eV": {"r2SCAN": 0.44, "HSE06": 0.41}, "lowest_site_at_the_interface": {"relaxed_in": "r2SCAN", "place": "the third atomic layer of Si", "sort": "in place of Si", "height_over_the_boundary_A": -3.7, "neighbours": "4 Si at 2.38 to 2.45 Å", "replaces_atom": 11}, "partition_energy_eV": {"inside SiO₂ less inside Si": {"r2SCAN": null, "HSE06": null}}, "at_a_lower_density_in_r2SCAN": {"dopant_density_in_1e14_per_cm2": 0.42, "segregation_energy_eV": {"from the interior of Si": -0.09, "from the interior of SiO₂": null}, "potential_step_eV": 0.27, "neighbours_at_the_interface": "4 Si at 2.39 to 2.42 Å"}, "sites": [{"relaxed_in": "r2SCAN", "place": "the interior of Si", "sort": "in place of Si", "height_over_the_boundary_A": -14.7, "neighbours": "4 Si at 2.38 Å", "replaces_atom": 42, "counts_as_the_interface": false, "energy_eV": {"r2SCAN": 0.09, "HSE06": 0.13}}, {"relaxed_in": "r2SCAN", "place": "the sixth atomic layer of Si", "sort": "in place of Si", "height_over_the_boundary_A": -7.9, "neighbours": "4 Si at 2.38 to 2.39 Å", "replaces_atom": 21, "counts_as_the_interface": false, "energy_eV": {"r2SCAN": 0.1}, "raises_the_upper_ends_levels_against_the_lowers_by_eV": {"r2SCAN": 0.15}}, {"relaxed_in": "r2SCAN", "place": "the third atomic layer of Si", "sort": "in place of Si", "height_over_the_boundary_A": -3.7, "neighbours": "4 Si at 2.37 to 2.45 Å", "replaces_atom": 10, "counts_as_the_interface": true, "energy_eV": {"r2SCAN": 0.02, "HSE06": 0.02}, "potential_step_eV": {"r2SCAN": 0.43, "HSE06": 0.4}}, {"relaxed_in": "r2SCAN", "place": "the third atomic layer of Si", "sort": "in place of Si", "height_over_the_boundary_A": -3.7, "neighbours": "4 Si at 2.38 to 2.45 Å", "replaces_atom": 11, "counts_as_the_interface": true, "energy_eV": {"r2SCAN": 0.0, "HSE06": 0.0}, "potential_step_eV": {"r2SCAN": 0.44, "HSE06": 0.41}}, {"relaxed_in": "r2SCAN", "place": "the second atomic layer of Si", "sort": "in place of Si", "height_over_the_boundary_A": -2.5, "neighbours": "4 Si at 2.37 to 2.46 Å", "replaces_atom": 8, "counts_as_the_interface": true, "energy_eV": {"r2SCAN": 0.12}, "potential_step_eV": {"r2SCAN": 0.25}}, {"relaxed_in": "r2SCAN", "place": "the first atomic layer of Si", "sort": "in place of Si", "height_over_the_boundary_A": -1.2, "neighbours": "1 O at 1.80 Å and 3 Si at 2.44 to 2.50 Å", "replaces_atom": 100, "counts_as_the_interface": true, "energy_eV": {"r2SCAN": 0.51}, "potential_step_eV": {"r2SCAN": 0.85}}, {"relaxed_in": "r2SCAN", "place": "the second atomic layer of Si", "sort": "in place of Si", "height_over_the_boundary_A": -1.0, "neighbours": "4 Si at 2.39 to 2.50 Å", "replaces_atom": 108, "counts_as_the_interface": true, "energy_eV": {"r2SCAN": 0.11}, "potential_step_eV": {"r2SCAN": 0.68}}, {"relaxed_in": "r2SCAN", "place": "the interior of SiO₂", "sort": "as an interstitial", "height_over_the_boundary_A": 6.2, "neighbours": "3 O at 2.72 to 2.74 Å", "moment_muB": {"r2SCAN": 0.8}, "counts_as_the_interface": false, "energy_eV": {"r2SCAN": 2.01}, "raises_the_upper_ends_levels_against_the_lowers_by_eV": {"r2SCAN": -1.55}}, {"relaxed_in": "r2SCAN", "place": "the interior of SiO₂", "sort": "in place of Si", "height_over_the_boundary_A": 6.4, "neighbours": "4 O at 1.79 to 1.83 Å", "replaces_atom": 3, "moment_muB": {"r2SCAN": 0.5}, "counts_as_the_interface": false, "energy_eV": {"r2SCAN": 4.78}, "raises_the_upper_ends_levels_against_the_lowers_by_eV": {"r2SCAN": 2.77}}, {"relaxed_in": "r2SCAN", "place": "the interior of SiO₂", "sort": "in place of Si", "height_over_the_boundary_A": 8.0, "neighbours": "4 O at 1.80 to 1.83 Å", "replaces_atom": 116, "moment_muB": {"r2SCAN": 0.6}, "counts_as_the_interface": false, "energy_eV": {"r2SCAN": 4.85}, "raises_the_upper_ends_levels_against_the_lowers_by_eV": {"r2SCAN": 2.81}}], "change_in_an_electrons_potential_energy": {"about": "In r²SCAN, with the dopant on that lowest site: the median over the other atoms in slices of 4 Å, against the deep atoms of Si.", "height_over_the_boundary_A": [-29, -26, -22, -17, -13, -10, -7, -2, 2, 6, 10, 14], "eV": [-0.01, -0.01, 0.0, 0.01, 0.05, 0.13, 0.28, 0.43, 0.43, 0.44, 0.44, 0.44]}, "why_null": ["For r²SCAN's segregation energy from SiO₂, HSE06's segregation energy from SiO₂, r²SCAN's partition energy, HSE06's partition energy and the lower density's energy from SiO₂: inside SiO₂ the dopant trades charge with Si, so that its energy there is largely that of charging the slab, and depends on its depth."], "structures": {"about": "Cartesian positions in Å, both relaxed in r²SCAN. The doped one has the lowest site at the interface, and began from PET-MAD's relaxed structure. Atoms count from 1.", "cell": [[7.6995, 0.0, 0.0], [0.0, 7.6995, 0.0], [0.0, 0.0, 59.8779]], "boundary_z": 37.13, "held_atoms": [81, 82, 83, 84, 85, 86, 87, 88, 89, 90, 91, 92, 93, 94, 95, 96, 101, 103, 118, 119, 120, 121, 125, 127, 134, 141, 150, 156, 159], "clean": ["Si 2.568 6.388 47.371", "Si 4.030 1.431 51.737", "Si 6.597 5.967 43.542", "Si 6.561 5.600 51.780", "Si 5.787 2.005 34.659", "Si 5.857 5.680 34.618", "Si 1.823 2.038 34.635", "Si 1.973 5.717 34.680", "Si 5.777 3.834 33.173", "Si 5.808 0.004 33.382", "Si 1.896 0.014 33.392", "Si 1.933 3.883 33.189", "Si 3.851 3.862 31.847", "Si 3.850 0.024 32.026", "Si 0.005 7.698 31.972", "Si 0.009 3.863 31.849", "Si 3.856 1.898 30.569", "Si 3.845 5.834 30.579", "Si 0.018 1.902 30.561", "Si 7.693 5.812 30.549", "Si 5.783 1.913 29.209", "Si 5.764 5.813 29.202", "Si 1.937 1.907 29.198", "Si 1.928 5.809 29.204", "Si 5.772 3.861 27.868", "Si 5.777 0.014 27.820", "Si 1.929 0.007 27.816", "Si 1.933 3.859 27.865", "Si 3.853 3.858 26.494", "Si 3.854 0.010 26.463", "Si 0.002 0.010 26.465", "Si 0.002 3.861 26.503", "Si 3.851 1.941 25.117", "Si 3.854 5.776 25.119", "Si 0.001 1.944 25.123", "Si 0.002 5.775 25.122", "Si 5.777 1.939 23.759", "Si 5.778 5.777 23.758", "Si 1.925 1.939 23.759", "Si 1.927 5.778 23.760", "Si 5.777 3.857 22.392", "Si 5.778 0.008 22.403", "Si 1.926 0.008 22.404", "Si 1.927 3.858 22.393", "Si 3.852 3.857 21.034", "Si 3.852 0.007 21.042", "Si 0.002 0.007 21.040", "Si 0.002 3.857 21.033", "Si 3.852 1.929 19.677", "Si 3.851 5.783 19.677", "Si 0.002 1.930 19.676", "Si 0.002 5.783 19.676", "Si 5.776 1.929 18.315", "Si 5.776 5.781 18.315", "Si 1.927 1.929 18.315", "Si 1.927 5.781 18.315", "Si 5.776 3.855 16.956", "Si 5.776 0.005 16.953", "Si 1.927 0.005 16.953", "Si 1.927 3.855 16.956", "Si 3.851 3.854 15.594", "Si 3.851 0.004 15.593", "Si 0.001 0.004 15.593", "Si 0.001 3.854 15.595", "Si 3.851 1.929 14.233", "Si 3.851 5.778 14.233", "Si 0.001 1.929 14.233", "Si 0.001 5.778 14.233", "Si 5.776 1.928 12.872", "Si 5.776 5.777 12.872", "Si 1.926 1.928 12.872", "Si 1.926 5.777 12.872", "Si 5.775 3.852 11.512", "Si 5.775 0.002 11.512", "Si 1.926 0.002 11.512", "Si 1.926 3.852 11.512", "Si 3.850 3.850 10.153", "Si 3.850 0.000 10.153", "Si 0.001 0.000 10.153", "Si 0.001 3.850 10.153", "Si 3.850 1.925 8.796", "Si 3.850 5.775 8.796", "Si 0.000 1.925 8.796", "Si 0.000 5.775 8.796", "Si 5.775 1.925 7.435", "Si 5.775 5.775 7.435", "Si 1.925 1.925 7.435", "Si 1.925 5.775 7.435", "H 5.775 0.771 6.500", "H 5.775 3.079 6.500", "H 5.775 6.929 6.500", "H 5.775 4.621 6.500", "H 1.925 3.079 6.500", "H 1.925 0.771 6.500", "H 1.925 4.621 6.500", "H 1.925 6.929 6.500", "Si 0.177 2.586 46.601", "Si 3.782 2.265 35.870", "Si 1.968 2.787 40.351", "Si 0.054 5.089 35.896", "Si 3.562 6.149 51.914", "Si 5.222 1.011 42.719", "Si 6.892 2.528 52.227", "Si 1.234 5.495 49.870", "Si 0.532 6.769 38.531", "Si 7.414 2.028 38.225", "Si 2.135 0.528 42.471", "Si 7.648 2.681 35.967", "Si 1.035 5.633 41.309", "Si 4.875 1.760 39.806", "Si 5.565 3.366 44.715", "Si 3.322 1.233 48.821", "Si 3.211 3.492 46.707", "Si 3.588 7.570 38.010", "Si 0.654 2.492 49.526", "Si 0.760 7.583 45.197", "Si 3.961 5.340 35.943", "H 6.819 6.610 52.815", "H 3.142 5.327 53.054", "H 0.042 1.942 53.266", "H 2.922 2.355 52.011", "O 1.807 4.256 40.994", "O 3.630 0.902 42.907", "O 3.693 2.490 47.881", "O 3.697 7.689 52.402", "O 5.963 2.483 38.836", "O 7.405 2.079 50.753", "O 7.341 6.458 44.896", "O 5.580 4.763 43.894", "O 7.361 0.404 38.304", "O 3.516 2.643 39.888", "O 1.212 0.543 43.791", "O 2.082 7.198 38.421", "O 7.496 5.895 50.487", "O 1.323 6.080 48.367", "O 2.015 6.887 45.939", "O 6.767 3.418 45.792", "O 3.627 1.186 37.077", "O 0.258 6.149 39.990", "O 1.409 3.886 49.855", "O 2.456 6.091 50.737", "O 4.260 1.256 50.134", "O 0.161 1.038 46.144", "O 1.773 1.347 49.299", "O 3.419 5.029 47.173", "O 0.106 5.670 37.434", "O 1.650 3.222 46.357", "O 7.663 5.383 42.481", "O 4.461 0.262 39.309", "O 5.377 2.005 52.412", "O 2.099 6.760 41.785", "O 1.592 1.641 41.432", "O 5.844 7.239 42.902", "O 5.568 1.587 41.251", "O 5.809 2.067 43.785", "O 6.939 4.140 52.375", "O 3.506 7.542 48.014", "O 4.115 3.218 45.406", "O 4.997 5.633 51.344", "O 0.955 2.624 39.094", "O 4.197 6.286 37.255", "O 3.854 3.791 36.489", "O 7.491 2.657 48.172"], "doped": ["Si 2.560 6.392 47.367", "Si 4.030 1.431 51.736", "Si 6.582 5.972 43.541", "Si 6.561 5.600 51.780", "Si 5.780 1.997 34.620", "Si 5.856 5.687 34.581", "Si 1.784 2.060 34.639", "Si 1.963 5.703 34.687", "Si 5.778 3.835 33.143", "Si 5.813 0.002 33.338", "Ga 1.908 0.019 33.423", "Si 1.934 3.890 33.199", "Si 3.841 3.859 31.822", "Si 3.856 0.019 31.941", "Si -0.001 7.706 31.889", "Si 0.019 3.868 31.821", "Si 3.877 1.903 30.523", "Si 3.867 5.823 30.531", "Si 0.017 1.914 30.514", "Si 7.694 5.810 30.504", "Si 5.789 1.933 29.142", "Si 5.771 5.794 29.137", "Si 1.946 1.913 29.154", "Si 1.937 5.804 29.159", "Si 5.787 3.861 27.790", "Si 5.789 0.014 27.778", "Si 1.938 0.008 27.777", "Si 1.941 3.859 27.814", "Si 3.857 3.858 26.435", "Si 3.862 0.010 26.419", "Si 0.013 0.009 26.419", "Si 0.019 3.860 26.439", "Si 3.859 1.938 25.066", "Si 3.862 5.780 25.067", "Si 0.014 1.939 25.069", "Si 0.015 5.779 25.067", "Si 5.786 1.936 23.708", "Si 5.788 5.778 23.708", "Si 1.935 1.935 23.704", "Si 1.937 5.781 23.705", "Si 5.786 3.857 22.342", "Si 5.786 0.008 22.349", "Si 1.936 0.008 22.345", "Si 1.936 3.858 22.341", "Si 3.860 3.856 20.980", "Si 3.861 0.007 20.985", "Si 0.010 0.006 20.984", "Si 0.010 3.856 20.981", "Si 3.859 1.930 19.620", "Si 3.859 5.782 19.620", "Si 0.009 1.930 19.620", "Si 0.009 5.782 19.620", "Si 5.783 1.929 18.257", "Si 5.783 5.780 18.257", "Si 1.933 1.929 18.258", "Si 1.933 5.780 18.258", "Si 5.782 3.854 16.895", "Si 5.782 0.005 16.894", "Si 1.932 0.005 16.895", "Si 1.932 3.854 16.896", "Si 3.856 3.853 15.534", "Si 3.856 0.004 15.533", "Si 0.007 0.004 15.533", "Si 0.007 3.853 15.534", "Si 3.855 1.928 14.171", "Si 3.855 5.778 14.171", "Si 0.005 1.928 14.171", "Si 0.005 5.778 14.171", "Si 5.779 1.927 12.809", "Si 5.779 5.777 12.809", "Si 1.929 1.927 12.809", "Si 1.929 5.777 12.809", "Si 5.777 3.852 11.448", "Si 5.777 0.002 11.448", "Si 1.928 0.002 11.448", "Si 1.928 3.852 11.447", "Si 3.852 3.850 10.087", "Si 3.852 0.001 10.087", "Si 0.002 0.001 10.087", "Si 0.002 3.850 10.087", "Si 3.850 1.925 8.728", "Si 3.850 5.775 8.728", "Si 0.000 1.925 8.728", "Si 0.000 5.775 8.728", "Si 5.775 1.925 7.367", "Si 5.775 5.775 7.367", "Si 1.925 1.925 7.367", "Si 1.925 5.775 7.367", "H 5.775 0.771 6.432", "H 5.775 3.079 6.432", "H 5.775 6.929 6.432", "H 5.775 4.621 6.432", "H 1.925 3.079 6.432", "H 1.925 0.771 6.432", "H 1.925 4.621 6.432", "H 1.925 6.929 6.432", "Si 0.170 2.589 46.600", "Si 3.769 2.273 35.851", "Si 1.947 2.789 40.352", "Si 0.041 5.086 35.900", "Si 3.562 6.149 51.914", "Si 5.200 1.012 42.721", "Si 6.892 2.528 52.227", "Si 1.234 5.496 49.870", "Si 0.517 6.775 38.524", "Si 7.388 2.036 38.233", "Si 2.121 0.527 42.474", "Si 7.620 2.687 35.974", "Si 1.033 5.635 41.312", "Si 4.845 1.760 39.800", "Si 5.558 3.367 44.712", "Si 3.318 1.235 48.818", "Si 3.205 3.495 46.706", "Si 3.579 7.568 37.985", "Si 0.652 2.493 49.525", "Si 0.742 7.583 45.197", "Si 3.960 5.325 35.939", "H 6.819 6.610 52.815", "H 3.142 5.327 53.054", "H 0.042 1.942 53.266", "H 2.922 2.355 52.011", "O 1.798 4.250 41.015", "O 3.609 0.906 42.929", "O 3.690 2.496 47.881", "O 3.697 7.689 52.402", "O 5.936 2.489 38.840", "O 7.405 2.079 50.753", "O 7.317 6.463 44.900", "O 5.572 4.761 43.886", "O 7.344 0.413 38.334", "O 3.488 2.644 39.871", "O 1.186 0.538 43.786", "O 2.066 7.196 38.372", "O 7.496 5.895 50.487", "O 1.319 6.083 48.368", "O 1.999 6.886 45.935", "O 6.761 3.421 45.789", "O 3.634 1.180 37.046", "O 0.270 6.144 39.983", "O 1.407 3.887 49.854", "O 2.456 6.091 50.737", "O 4.257 1.255 50.132", "O 0.152 1.041 46.145", "O 1.770 1.349 49.297", "O 3.412 5.034 47.169", "O 0.058 5.689 37.429", "O 1.644 3.223 46.356", "O 7.654 5.398 42.481", "O 4.433 0.263 39.295", "O 5.377 2.005 52.412", "O 2.099 6.759 41.788", "O 1.579 1.633 41.426", "O 5.825 7.241 42.897", "O 5.528 1.587 41.250", "O 5.799 2.066 43.784", "O 6.939 4.140 52.375", "O 3.500 7.548 48.005", "O 4.109 3.221 45.405", "O 4.997 5.633 51.344", "O 0.925 2.645 39.100", "O 4.201 6.284 37.240", "O 3.926 3.780 36.498", "O 7.486 2.661 48.172"]}, "notes_on_the_results": {"warnings": ["The doped cell has a partly filled band. So its step includes the band bending in Si by any carriers that balance the dopant's charge, and isn't a change in the band offset."]}, "run_times": ["r²SCAN relaxation in our DFT code, 38 runs (163 to 164 atoms): 84 to 1,161 s each on 16 vCPUs (AMD EPYC).", "search of the dopant's sites with the learned potential PET-MAD (163 atoms): 544 s on 16 vCPUs (AMD EPYC).", "r²SCAN single point in our DFT code, 24 runs (2 to 163 atoms): 4 to 353 s each on 16 vCPUs (AMD EPYC).", "r²SCAN single point in our DFT code, 8 runs (163 to 652 atoms): 261 to 641 s each on 32 vCPUs (AMD EPYC).", "HSE06 single point in our DFT code, 4 runs (163 atoms): 118 to 166 s each on 32 vCPUs (AMD EPYC).", "HSE06 single point in our DFT code, 4 runs (163 atoms): 116 to 122 s each on 16 vCPUs (AMD EPYC).", "r²SCAN relaxation in our DFT code, 3 runs (652 atoms): 544 to 1,530 s each on 60 vCPUs (Intel Xeon).", "r²SCAN band edges of a bulk crystal in our DFT code, 2 runs (2 atoms): 4 to 5 s each on 16 vCPUs (AMD EPYC).", "HSE06 band edges of a bulk crystal in our DFT code (2 atoms): 6 s on 16 vCPUs (AMD EPYC)."]}